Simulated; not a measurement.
{"formula": "CsYZnSe3", "space_group": "Cmcm", "property": "orbital make-up of the electronic states", "method": {"name": "r²SCAN+rVV10, with Löwdin's projections of the states", "program": "our DFT code", "known_error": "In our tests on 61 crystals, our DFT code and VASP agreed within 0.05 eV on a centre and 1 point on a share nine times in ten, but another choice of orbitals often changes a share by 10 to 60% of itself, and typically moves a centre by 0.1 eV, or by 0.3 for an early metal's d and 0.7 for a metal's p."}, "notes": ["Our DFT code projects the states on free atoms' orbitals, made orthogonal by Löwdin's method, and our own script averages over energy, so counts and shares are approximate.", "A shell's centre is the mean energy of the middle 80% of its filled states, over all its element's atoms, and its marks are the means around their 10% and 90% points. Its count includes its share of the bonds, so a formally empty shell has one too.", "In our tests against measurement (in arXiv:1505.05245 and arXiv:2007.11150), r²SCAN put the d states of Zn and Cd 1.6 to 3.2 eV too high.", "Energies are from the valence-band top, and states are counted down to −17 eV. A shell may have gaps between its marks, so its centre is a mean and needn't be a level. Weight in a distant band can pull a mark far out, and the centre too.", "The shares of the highest filled and the lowest empty state are means over any states that are degenerate with them. Those within 0.3 eV can differ, since a flatter band nearby can outweigh that state.", "The rest of the states lies in shells that aren't named, such as most elements' outer s, or in no orbital, as between the atoms. Most metals' empty p shells aren't projected on, so their neighbours' counts and shares take in part of that weight.", "The empty d shell of Cs isn't projected on, so the other atoms' shares take in part of that weight.", "The d shell of Y is wide enough to take in part of the neighbours' states, so its weight in the filled states can be too high.", "These states are calculated without spin–orbit coupling, which would split Cs 5p and Se 4p.", "The remaining notes are on the crystal's structure and ground state.", "The gap in r²SCAN+rVV10 is typically 20 to 30% too narrow, by our tests."], "structure": {"cell": {"a": 4.129, "b": 15.784, "c": 10.908}, "sites": [["Cs", "4c", 0, 0.2589, 0.25], ["Y", "4a", 0, 0, 0], ["Zn", "4c", 0, 0.5409, 0.25], ["Se", "4c", 0, 0.946, 0.25], ["Se", "8f", 0, 0.3807, 0.5587]], "relaxed_in": "r²SCAN+rVV10", "starting_structure": "a measured one from the Crystallography Open Database"}, "values": {"filled_shells": {"Cs 5p": {"electrons_per_atom": 6.0, "centre_eV": -7.91, "lower_mark_eV": -8.2, "upper_mark_eV": -7.6}, "Y 4d": {"electrons_per_atom": 1.8, "centre_eV": null, "lower_mark_eV": null, "upper_mark_eV": -1.1}, "Zn 3d": {"electrons_per_atom": 10.0, "centre_eV": -6.39, "lower_mark_eV": -6.5, "upper_mark_eV": -6.3}, "Se 4p": {"electrons_per_atom": 5.0, "centre_eV": -1.75, "lower_mark_eV": -3.7, "upper_mark_eV": -0.6}}, "shares_within_0.3_eV_of_the_valence_band_top_percent": {"Se 4p": 95, "Zn 3d": 2, "Y 4d": 1, "the rest": 2}, "shares_within_0.3_eV_of_the_conduction_band_bottom_percent": {"Y 4d": 66, "Se 4p": 10, "the rest": 24}, "shares_of_the_highest_filled_state_percent": {"Se 4p": 97, "Zn 3d": 2, "the rest": 1}, "shares_of_the_lowest_empty_state_percent": {"Y 4d": 69, "Se 4p": 7, "the rest": 24}}, "ground_state": {"method": "r²SCAN+rVV10", "program": "our DFT code", "energy_above_hull_meV_per_atom": 0, "magnetic_order": "none"}, "notes_on_the_results": {"notes": ["Part of Y 4d lies far down, among the s bands, which pull its lower mark down to −11.2 eV, and can pull its centre too, which comes out at −3.01 eV, so neither is given as a value.", "The highest energy at which Cs 5p holds most of the states is −7.55 eV, and the next band begins 1.00 eV above that."]}, "run_times": {"this_property": ["Our DFT code, r²SCAN+rVV10 single point with density of states (12 atoms, 147 k-points, 980-point k-mesh for the density of states): 43 s on 16 vCPUs (AMD EPYC)."]}}